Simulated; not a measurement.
{"formula": "AcO(NO3)", "space_group": "Pmmn", "property": "Bader charges", "method": {"name": "r²SCAN, with Bader's analysis of the density", "program": "our DFT code", "known_error": "In our tests on over 100 crystals, our DFT code's and VASP's mean charges of an element differed by 0.01 e in the median, and by about 0.3 e at most, in perchlorates, where our DFT code's match a calculation with all the electrons."}, "notes": ["Sites are numbered by element in the order of the structure's list, and are given only where an element's atoms differ by 0.05 e or more.", "A Bader charge is not an oxidation state: in a salt it's usually smaller, and in an alloy it also counts how the atoms share the space.", "Our own script averages the atoms' charges, and gives any maximum of the density on a bond between two like atoms of a non-metal or metalloid to those atoms.", "The values leave out spin–orbit coupling.", "The remaining notes are on the crystal's structure and ground state.", "The gap in r²SCAN is typically 20 to 30% too narrow, by our tests."], "values": {"mean_charges_e": {"Ac": 2.34, "N": 0.92, "O": -0.82}, "charges_of_unlike_sites_e": {"O1": -0.54, "O2": -1.44, "O3": -0.64}, "mean_basin_volumes_Å3": {"Ac": 21.5, "N": 6.0, "O": 13.9}}, "structure": {"origin_choice": 2, "cell": {"a": 4.211, "b": 4.837, "c": 8.225}, "sites": [["Ac", "2a", 0.25, 0.25, 0.136], ["N", "2a", 0.25, 0.25, 0.6274], ["O", "2a", 0.25, 0.25, 0.4783], ["O", "2b", 0.25, 0.75, 0.0267], ["O", "4e", 0.25, 0.0269, 0.706]], "relaxed_in": "r²SCAN", "starting_structure": "a calculated one, made by putting other elements into a structure from the Materials Project or the Crystallography Open Database and relaxing it with the learned potential PET-OMat"}, "ground_state": {"method": "r²SCAN", "program": "our DFT code", "energy_above_hull_meV_per_atom": 0, "magnetic_order": "none"}, "run_times": {"this_property": ["Our DFT code, r²SCAN single point with Bader charges (12 atoms, 252 k-points): 33 s on 4 vCPUs (Intel Xeon)."]}}